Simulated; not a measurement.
{"series": "Guests put into the same voids of amorphous Ru₇₂B₂₈, in which only the guest changes", "guest": "Ge", "host": "amorphous Ru₇₂B₂₈", "what": "One extra Ge atom, put in turn into each cell's roomiest void and the roomiest that lies 4.5 Å or more from that, and the lowest way that was found out of the place in which it comes to rest. That can be the site of a host atom, which it has pushed away. These are single hops, often uphill or with neighbours moving too, and not a path across the film.", "method": "Plane-wave PAW DFT in our DFT code, in neutral cells at the host's own lattice, with a Gaussian smearing of 0.1 eV and no vibrational terms. r²SCAN relaxed the atoms to about 0.025 eV/Å, and ran climbing-image elastic bands to 0.06, at the one k-point (¼, ¼, ¼) and without the program's default test that a top has only one unstable direction. Its energies are single points with a search for lower electronic states, on a shifted 2×2×2 mesh, with a smooth cutoff centred on 510 eV, and are extrapolated to no smearing. PBEsol and RPBE have the same structures, scaled to the host's volume in that functional, with no relaxation or search of their own, so a very low barrier can come out negative. They start from r²SCAN's state, or for a foreign guest from V to Ni afresh, with a moment on it.", "search": "The learned potential PET-MAD-S 1.6 let the guest fall, up to six times, to any lower state that it found within 2 Å or behind a barrier under 0.3 eV. It then pulled it in up to 16 directions until it rested in a well 2 Å or more away, and relaxed up to six of those paths. r²SCAN ran up to four of the lowest. From r²SCAN's start, another learned potential then made bands to up to 32 points around the guest, and r²SCAN ran up to three of the lowest. Where r²SCAN met a lower start, both searches proposed again from there, for up to six rounds in all. r²SCAN's lowest band from the last start that moves the guest 1.8 Å or more is given, with any that ends in a well preferred. In 1 of the voids a like guest's result pointed to a much lower path or site, so its path, or its whole structure with this guest in its place, was tried too, with more rounds from any lower start. ", "definitions": "The solution energy is the cell's with the guest, less the host's and that of an atom of the guest's element. Where the host relaxed to a lower state once the guest was taken out, that state is the reference (host_settled_by_eV). The barrier is the path's top over its start, and the top over the element is the sum of those two. Any settling of the glass along the path counts in its top and end. An element's reference is its crystal, relaxed in each functional: diamond-type Ge. A rate is (kT/h) exp(−barrier/kT), with that prefactor assumed, for a guest that is already at the start. It ignores the hop back, and so is no rate of diffusion. Neighbours lie within 0.45 Å of the sum of the two covalent radii. Charges and volumes are Bader's, and are null where the program warned of unstable basins at or beside the guest, and for Be, whose charges proved erratic. Moments are Hirshfeld's, and in a host that is otherwise no magnet a small one on the cell alone may be an artefact. atoms_near lists those within 3.6 Å of the guest, by their x, y and z from it in Å. band is at the one k-point, and gives each image's distance of the guest from its start in Å, and its energy in eV. Of the other bands, an unfinished one was usually stopped as too high, so its top is no saddle, and one to no well ends under 0.05 eV below its top. band's_warnings are the program's own codes. estimated_change_at_a_relaxed_volume_eV comes from the pressures and the bulk modulus, and isn't included in any value.", "lab_check": "This missed its check. In 16 scored cases in Pd–Cu–Si and Fe–Ni–B glasses, the main method's mean barrier was on average 58% from the measured activation energy of diffusion (as tabulated by Faupel et al., Rev. Mod. Phys., 2003), and too low in all, where our mark was 25%. So these single hops' barriers and rates shouldn't be taken for those of long-range diffusion. Changes between guests in one glass were off by a mean of 0.84 eV, or 95% of their measured size, and 29 of the 45 over 0.3 eV had the right sign. No solution energy was checked.", "known_errors": "Sites differ, so in nitrides and carbides a case's mean solution energy has a standard error of about 0.24 eV (34% of its typical size), and its mean barrier one of 0.23 eV (18%). In other hosts those are 0.16 eV (26%) and 0.18 eV (16%). A missed path leaves a barrier too high, and a missed site leaves a solution energy too high and usually its barrier too low. A settling of the glass that no run exposed counts as binding, and leaves a solution energy too low. The later rounds of the search lowered the first round's top by over 0.1 eV in 161 of 791 voids. In 5% of hops the motion across the top is chiefly the host's, so the barrier of the guest's own step may differ. In 15 cases, a search twice as hard from another seed moved 90 solution energies by a mean of 0.24 eV (31% of their mean size): 22 down and 14 up by over 0.1 eV, and at worst by 2.0. It moved 88 barriers by a mean of 0.29 eV (22% of their mean size): 22 down and 24 up by over 0.1 eV, and at worst by 2.5. It moved those 15 cases' mean barriers by a mean of 0.16 eV (12% of their mean size). Going from the one k-point to the mesh moved 1309 barriers of voids and vacancies by a mean of 0.05 eV (5% of their mean size), and a 3×3×3 mesh then moved 16 voids' barriers by a mean of 0.02 eV (1% of their mean size). VASP's r²SCAN, on the same structures, differed from 23 barriers by a mean of 0.005 eV (0.5% of their mean size). The test of a top's order left 13 voids' barriers unchanged, 12 of them in metallic glasses. Three more, in trial cells of nitrides, gave no comparison, as the repeat found a lower start. No larger cell was tried.", "the_host": {"cells": "3 periodic cells with no surface, chosen from four or five for a low energy and no strong Bragg peak, though so small a cell can be partly ordered or demixed. Learned potentials quenched them from the melt (NEP89, under 1 GPa, at about 10, 40 and 600 K/ps). The learned PET-MAD-S 1.6 annealed each briefly and kept whichever of 270 or more local disturbances, swaps of unlike atoms among them, lowered it, and r²SCAN relaxed it to about zero stress. Such a glass can still settle further, and a deposited film can be more porous, less pure or crystalline.", "atoms_in_a_cell": {"B": 30, "Ru": 78}, "in_r²SCAN_without_spin": {"density_g_cm3": 10.73, "one_cell's_rough_bulk_modulus_GPa": 310, "states_at_the_Fermi_level_per_eV_and_atom": 0.76, "mean_Bader_charges_e": {"B": -0.12, "Ru": 0.05}}}, "over_the_voids": {"solution_energy_eV": {"count": 6, "mean": {"r²SCAN": 0.3, "PBEsol": 0.22, "RPBE": 0.32}, "r²SCAN's_range": [-0.32], "r²SCAN's_standard_error": 0.17, "methods'_agreement_beyond_0.05_eV": {"on_each_member's_sign": {"agree": 6, "disagree": 0}, "on_each_pair's_order": {"agree": 12, "disagree": 1}}}, "barrier_eV": {"count": 6, "mean": {"r²SCAN": 1.76, "PBEsol": 1.86, "RPBE": 1.66}, "r²SCAN's_range": [1.18, 2.65], "r²SCAN's_standard_error": 0.21, "methods'_agreement_beyond_0.05_eV": {"on_each_member's_sign": {"agree": 6, "disagree": 0}, "on_each_pair's_order": {"agree": 13, "disagree": 0}}}, "top_over_the_element_eV": {"count": 6, "mean": {"r²SCAN": 2.06, "PBEsol": 2.08, "RPBE": 1.98}, "r²SCAN's_range": [1.34], "r²SCAN's_standard_error": 0.28, "methods'_agreement_beyond_0.05_eV": {"on_each_member's_sign": {"agree": 6, "disagree": 0}, "on_each_pair's_order": {"agree": 14, "disagree": 1}}}}, "voids": [{"cell": 1, "took_the_site_of_a_host_atom": "Ru", "solution_energy_eV": {"r²SCAN": 0.16, "PBEsol": 0.27, "RPBE": 0.27}, "barrier_eV": {"r²SCAN": 1.18, "PBEsol": 1.27, "RPBE": 1.09}, "top_over_the_element_eV": {"r²SCAN": 1.34, "RPBE": 1.36}, "end_over_start_eV": {"r²SCAN": 1.08, "PBEsol": 1.21, "RPBE": 1.0}, "log10_of_the_hop's_rate_per_s": {"100 °C": {"r²SCAN": -3.0, "PBEsol": -4.3, "RPBE": -1.8, "spread": 2.5}, "400 °C": {"r²SCAN": 4.3, "PBEsol": 3.6, "RPBE": 5.0, "spread": 1.4}}, "in_r²SCAN": {"start's_distance_from_the_void_Å": 1.3, "at_the_start": {"neighbours": {"Ru": {"count": 9, "shortest_Å": 2.38, "mean_Å": 2.61}}, "charge_e": 0.32, "volume_Å³": 12.5, "moment_μB": 0.0}, "host_atoms_displaced_over_1_Å_at_the_start": {"B": 2, "Ru": 2}, "rise_in_the_cell's_pressure_on_insertion_GPa": 4.33, "estimated_change_at_a_relaxed_volume_eV": {"solution_energy": -0.23, "barrier": -0.15}, "at_the_top": {"neighbours": {"B": {"count": 1, "shortest_Å": 2.35, "mean_Å": 2.35}, "Ru": {"count": 8, "shortest_Å": 2.33, "mean_Å": 2.58}}, "charge_e": 0.35, "volume_Å³": 12.5, "moment_μB": 0.0, "atoms_near": "Ru 0.28 -1.05 2.06; B -0.19 -1.80 -1.50; Ru -0.58 2.14 -0.91; Ru 1.55 -0.30 -1.81; Ru -2.25 0.61 0.84; Ru 0.07 1.65 1.93; Ru -1.11 -0.11 -2.50; Ru 0.97 -2.61 0.06; Ru 2.74 -0.86 0.67; B 0.36 1.32 -2.62; Ru -1.65 -2.89 0.10; Ru -3.12 -1.17 -1.08; B -0.72 3.35 0.94; B -0.59 0.28 3.50"}, "moving_most_across_the_top": "the guest", "at_the_end": {"neighbours": {"B": {"count": 1, "shortest_Å": 2.22, "mean_Å": 2.22}, "Ru": {"count": 9, "shortest_Å": 2.43, "mean_Å": 2.62}}, "charge_e": 0.28, "volume_Å³": 12.5, "moment_μB": 0.0}, "jump_Å": 2.24, "neighbours_left_behind": 4, "other_atoms_that_moved_over_1_Å": ["Ru 1.3", "Ru 1.0"], "band": [[0.0, 0.0], [0.1, 0.15], [0.1, 0.34], [0.1, 0.28], [0.3, 0.56], [1.4, 1.13], [2.2, 0.94]], "other_bands'_tops_eV": ["1.14", "1.52 (unfinished)", "1.95 (unfinished)", "2.07 (unfinished)"], "moved_with_spin": false, "rise_in_the_cell's_pressure_from_start_to_top_GPa": 1.19}}, {"cell": 1, "solution_energy_eV": {"r²SCAN": 0.48, "PBEsol": 0.37, "RPBE": 0.55}, "barrier_eV": {"r²SCAN": 1.33, "RPBE": 1.23}, "top_over_the_element_eV": {"r²SCAN": 1.82, "PBEsol": 1.9, "RPBE": 1.78}, "end_over_start_eV": {"r²SCAN": 0.25, "PBEsol": 0.21, "RPBE": 0.19}, "log10_of_the_hop's_rate_per_s": {"100 °C": {"r²SCAN": -5.1, "PBEsol": -7.8, "RPBE": -3.7, "spread": 4.1}, "400 °C": {"r²SCAN": 3.2, "PBEsol": 1.7, "RPBE": 4.0, "spread": 2.3}}, "in_r²SCAN": {"start's_distance_from_the_void_Å": 0.4, "at_the_start": {"neighbours": {"Ru": {"count": 9, "shortest_Å": 2.3, "mean_Å": 2.59}}, "charge_e": 0.3, "volume_Å³": 11.8, "moment_μB": 0.0, "atoms_near": "Ru -0.70 1.35 1.72; Ru 0.85 -2.12 -0.36; Ru 0.44 0.07 -2.35; Ru 2.16 1.16 0.37; Ru -1.79 1.56 -0.79; Ru -2.21 -1.35 -0.28; Ru -0.51 -1.68 1.99; Ru 1.95 -0.77 2.06; B -0.68 -1.88 -2.16; B -2.36 -0.78 1.83; Ru 0.41 3.07 -0.21; B 2.06 -1.23 -1.99; B 1.45 1.62 2.39; B -1.09 1.85 -2.78; Ru -2.05 -0.22 -2.88; B 2.28 2.40 -1.32"}, "host_atoms_displaced_over_1_Å_at_the_start": {}, "rise_in_the_cell's_pressure_on_insertion_GPa": 3.76, "estimated_change_at_a_relaxed_volume_eV": {"solution_energy": -0.17, "barrier": -0.11}, "at_the_top": {"neighbours": {"Ru": {"count": 9, "shortest_Å": 2.22, "mean_Å": 2.67}}, "charge_e": 0.39, "volume_Å³": 12.7, "moment_μB": 0.0}, "moving_most_across_the_top": "the guest", "at_the_end": {"neighbours": {"B": {"count": 1, "shortest_Å": 2.23, "mean_Å": 2.23}, "Ru": {"count": 9, "shortest_Å": 2.33, "mean_Å": 2.59}}, "charge_e": 0.43, "volume_Å³": 11.2, "moment_μB": 0.0}, "jump_Å": 2.95, "neighbours_left_behind": 5, "other_atoms_that_moved_over_1_Å": ["B 2.0"], "band": [[0.0, 0.0], [0.1, 0.25], [0.2, 0.78], [0.3, 0.46], [0.5, 0.51], [0.9, 0.95], [1.6], [2.3, 0.84], [2.8, 0.42], [2.9, 0.46], [3.0, 0.4]], "other_bands'_tops_eV": ["1.68", "1.83 (unfinished)", "1.96 (unfinished)", "2.07 (unfinished)", "2.12 (unfinished)"], "moved_with_spin": false, "rise_in_the_cell's_pressure_from_start_to_top_GPa": 1.04}}, {"cell": 2, "took_the_site_of_a_host_atom": "B", "doubts": ["Some of these results are doubtful; see the notes after them."], "solution_energy_eV": {"r²SCAN": 0.2, "PBEsol": 0.17, "RPBE": 0.13}, "barrier_eV": {"r²SCAN": 2.65, "PBEsol": 2.63, "RPBE": 2.56}, "top_over_the_element_eV": {"r²SCAN": 2.84, "PBEsol": 2.8, "RPBE": 2.69}, "end_over_start_eV": {"r²SCAN": 2.62, "PBEsol": 2.66, "RPBE": 2.59}, "log10_of_the_hop's_rate_per_s": {"100 °C": {"r²SCAN": -22.8, "PBEsol": -22.6, "RPBE": -21.7, "spread": 1.1}, "400 °C": {"r²SCAN": -6.7, "PBEsol": -6.5, "RPBE": -6.0, "spread": 0.7}}, "in_r²SCAN": {"start's_distance_from_the_void_Å": 3.2, "at_the_start": {"neighbours": {"Ru": {"count": 10, "shortest_Å": 2.41, "mean_Å": 2.64}}, "charge_e": 0.3, "volume_Å³": 11.9, "moment_μB": 0.0, "atoms_near": "Ru 1.06 -0.56 -2.09; Ru 0.16 -0.15 2.41; Ru -1.45 1.83 -0.72; Ru -2.17 -0.25 1.17; Ru 1.93 -1.59 0.47; Ru -1.79 -1.08 -1.49; B 2.48 0.21 -0.81; Ru 1.43 2.07 -1.00; Ru -0.60 -2.77 0.41; Ru 0.28 2.58 1.34; Ru 2.52 1.07 1.28; Ru -1.11 0.78 -3.21; B 0.93 1.45 -3.08; B -0.25 3.49 -0.50; B 2.23 -0.87 2.62"}, "host_atoms_displaced_over_1_Å_at_the_start": {"B": 3, "Ru": 1}, "rise_in_the_cell's_pressure_on_insertion_GPa": 3.63, "estimated_change_at_a_relaxed_volume_eV": {"solution_energy": -0.16, "barrier": -0.15}, "at_the_top": {"neighbours": {"B": {"count": 1, "shortest_Å": 2.35, "mean_Å": 2.35}, "Ru": {"count": 9, "shortest_Å": 2.34, "mean_Å": 2.61}}, "charge_e": 0.33, "volume_Å³": 11.8, "moment_μB": 0.0}, "moving_most_across_the_top": "B, 2.8 Å from the guest", "at_the_end": {"neighbours": {"B": {"count": 1, "shortest_Å": 2.14, "mean_Å": 2.14}, "Ru": {"count": 9, "shortest_Å": 2.34, "mean_Å": 2.58}}, "charge_e": 0.3, "volume_Å³": 11.4, "moment_μB": 0.0}, "jump_Å": 2.74, "neighbours_left_behind": 6, "other_atoms_that_moved_over_1_Å": ["B 1.5", "B 1.2"], "band": [[0.0, 0.0], [0.1, 0.62], [0.1, 0.56], [0.2, 0.68], [0.4, 1.23], [1.0, 1.95], [1.6, 2.09], [2.1, 2.33], [2.5, 2.56], [2.7, 2.42], [2.7, 2.48]], "band's_warnings": ["neb_end_point"], "other_bands'_tops_eV": ["2.87", "3.11 (unfinished)", "3.24 (unfinished)", "3.38 (unfinished)", "3.42 (unfinished)", "3.53 (unfinished)"], "moved_with_spin": false, "rise_in_the_cell's_pressure_from_start_to_top_GPa": 1.43}, "notes_on_the_results": {"doubts": ["The end lies under 0.05 eV below the top, on the band or in the single points, so the guest may fall straight back."]}}, {"cell": 2, "took_the_site_of_a_host_atom": "Ru", "barrier_eV": {"PBEsol": 2.39, "RPBE": 2.03}, "end_over_start_eV": {"PBEsol": 1.88, "RPBE": 1.6}, "log10_of_the_hop's_rate_per_s": {"100 °C": {"r²SCAN": -14.1, "PBEsol": -19.4, "RPBE": -14.6, "spread": 5.3}, "400 °C": {"r²SCAN": -1.8, "PBEsol": -4.8, "RPBE": -2.1, "spread": 3.0}}, "in_r²SCAN": {"start's_distance_from_the_void_Å": 2.2, "at_the_start": {"neighbours": {"Ru": {"count": 9, "shortest_Å": 2.41, "mean_Å": 2.69}}, "charge_e": 0.34, "volume_Å³": 12.8, "moment_μB": 0.0, "atoms_near": "Ru -1.86 1.52 0.27; Ru 2.01 -1.40 0.74; Ru 1.30 0.57 2.15; B -0.59 -2.53 0.30; B 0.70 0.99 -2.36; Ru 2.22 -0.17 -1.44; Ru -1.33 0.19 -2.31; Ru 0.36 -2.20 -1.48; Ru -2.11 -1.37 1.08; Ru 0.64 2.67 0.64; Ru -1.31 0.32 2.75; Ru 0.22 -2.10 2.34; Ru -0.37 2.70 -1.79; Ru 3.11 1.57 0.66; B -3.44 0.28 0.89"}, "host_atoms_displaced_over_1_Å_at_the_start": {"B": 2, "Ru": 4}, "rise_in_the_cell's_pressure_on_insertion_GPa": 3.81, "estimated_change_at_a_relaxed_volume_eV": {"solution_energy": -0.18, "barrier": -0.34}, "at_the_top": {"neighbours": {"Ru": {"count": 8, "shortest_Å": 2.4, "mean_Å": 2.54}}, "charge_e": 0.34, "volume_Å³": 12.7, "moment_μB": 0.0}, "moving_most_across_the_top": "B, 3.6 Å from the guest", "at_the_end": {"neighbours": {"Ru": {"count": 8, "shortest_Å": 2.38, "mean_Å": 2.57}}, "charge_e": 0.32, "volume_Å³": 12.7, "moment_μB": 0.0}, "jump_Å": 3.28, "neighbours_left_behind": 7, "other_atoms_that_moved_over_1_Å": ["B 1.9", "Ru 1.8", "Ru 1.2", "B 1.2", "Ru 1.1", "Ru 1.1", "Ru 1.0"], "band": [[0.0, 0.0], [0.1, 0.17], [0.4, 0.43], [0.7, 0.98], [1.6, 1.8], [2.2, 1.82], [2.4, 2.03], [2.5, 1.94], [2.5, 1.74], [2.8, 1.76], [3.3, 1.82]], "band's_warnings": ["neb_end_point"], "other_bands'_tops_eV": ["2.56", "2.19 (unfinished)", "2.21 (unfinished)", "2.89 (unfinished)", "3.71 (unfinished)", "4.34 (unfinished)"], "moved_with_spin": false, "rise_in_the_cell's_pressure_from_start_to_top_GPa": 2.62}}, {"cell": 3, "took_the_site_of_a_host_atom": "B", "solution_energy_eV": {"r²SCAN": 0.38, "PBEsol": 0.14, "RPBE": 0.33}, "barrier_eV": {"r²SCAN": 1.69, "PBEsol": 1.86, "RPBE": 1.58}, "top_over_the_element_eV": {"r²SCAN": 2.08, "PBEsol": 1.99, "RPBE": 1.91}, "end_over_start_eV": {"r²SCAN": 0.94, "PBEsol": 1.12, "RPBE": 0.88}, "log10_of_the_hop's_rate_per_s": {"100 °C": {"r²SCAN": -10.0, "PBEsol": -12.2, "RPBE": -8.4, "spread": 3.8}, "400 °C": {"r²SCAN": 0.5, "PBEsol": -0.8, "RPBE": 1.3, "spread": 2.1}}, "in_r²SCAN": {"start's_distance_from_the_void_Å": 1.0, "at_the_start": {"neighbours": {"Ru": {"count": 9, "shortest_Å": 2.35, "mean_Å": 2.62}}, "charge_e": 0.28, "volume_Å³": 12.3, "moment_μB": 0.0}, "host_atoms_displaced_over_1_Å_at_the_start": {"B": 1}, "rise_in_the_cell's_pressure_on_insertion_GPa": 3.27, "estimated_change_at_a_relaxed_volume_eV": {"solution_energy": -0.15, "barrier": -0.08}, "at_the_top": {"neighbours": {"Ru": {"count": 8, "shortest_Å": 2.29, "mean_Å": 2.59}}, "charge_e": 0.33, "volume_Å³": 12.5, "moment_μB": 0.0}, "moving_most_across_the_top": "the guest", "at_the_end": {"neighbours": {"B": {"count": 1, "shortest_Å": 2.08, "mean_Å": 2.08}, "Ru": {"count": 7, "shortest_Å": 2.3, "mean_Å": 2.57}}, "charge_e": 0.39, "volume_Å³": 12.1, "moment_μB": 0.0}, "jump_Å": 2.27, "neighbours_left_behind": 5, "other_atoms_that_moved_over_1_Å": ["Ru 1.6"], "band": [[0.0, 0.0], [0.1, 0.07], [0.2, 0.16], [0.3, 0.33], [0.6, 0.76], [0.8, 1.31], [0.9, 1.45], [1.2], [1.8, 1.13], [2.2, 0.8], [2.3, 0.67]], "other_bands'_tops_eV": ["1.59", "2.16 (unfinished)", "2.59 (unfinished)", "2.29 (unfinished)"], "moved_with_spin": false, "rise_in_the_cell's_pressure_from_start_to_top_GPa": 0.84}}, {"cell": 3, "solution_energy_eV": {"r²SCAN": -0.32, "PBEsol": -0.43, "RPBE": -0.24}, "barrier_eV": {"r²SCAN": 1.71, "RPBE": 1.49}, "top_over_the_element_eV": {"r²SCAN": 1.39, "PBEsol": 1.08, "RPBE": 1.25}, "end_over_start_eV": {"r²SCAN": 1.52, "PBEsol": 1.43, "RPBE": 1.31}, "log10_of_the_hop's_rate_per_s": {"100 °C": {"r²SCAN": -10.2, "PBEsol": -7.5, "RPBE": -7.2, "spread": 3.0}, "400 °C": {"r²SCAN": 0.3, "PBEsol": 1.9, "RPBE": 2.0, "spread": 1.7}}, "in_r²SCAN": {"start's_distance_from_the_void_Å": 0.4, "at_the_start": {"neighbours": {"Ru": {"count": 9, "shortest_Å": 2.35, "mean_Å": 2.56}}, "charge_e": 0.32, "volume_Å³": 11.6, "moment_μB": 0.0}, "host_atoms_displaced_over_1_Å_at_the_start": {}, "rise_in_the_cell's_pressure_on_insertion_GPa": 3.36, "estimated_change_at_a_relaxed_volume_eV": {"solution_energy": -0.16, "barrier": -0.02}, "at_the_top": {"neighbours": {"B": {"count": 2, "shortest_Å": 2.17, "mean_Å": 2.32}, "Ru": {"count": 7, "shortest_Å": 2.46, "mean_Å": 2.68}}, "charge_e": 0.4, "volume_Å³": 13.1, "moment_μB": 0.0, "atoms_near": "B -1.01 -1.88 0.39; Ru -0.39 -1.63 -1.80; B 0.46 2.29 0.80; Ru -0.37 2.16 -1.21; Ru 1.31 0.87 1.97; Ru 2.18 1.44 -0.54; Ru 0.22 -1.57 2.22; Ru -2.41 0.38 -1.60; Ru 0.93 0.53 -2.77; Ru 1.11 -2.91 0.16; Ru 2.27 -1.46 -1.70; Ru -3.03 -0.89 0.49; Ru 2.85 -1.01 1.11; Ru -2.40 0.92 2.03; B -0.98 1.35 -3.16"}, "moving_most_across_the_top": "the guest", "at_the_end": {"neighbours": {"B": {"count": 2, "shortest_Å": 2.22, "mean_Å": 2.32}, "Ru": {"count": 8, "shortest_Å": 2.5, "mean_Å": 2.71}}, "charge_e": 0.42, "volume_Å³": 13.0, "moment_μB": 0.0}, "jump_Å": 2.09, "neighbours_left_behind": 5, "other_atoms_that_moved_over_1_Å": ["Ru 2.4", "B 1.3"], "band": [[0.0, 0.0], [0.1, 0.27], [0.2, 0.54], [0.5, 1.1], [0.4, 1.27], [0.5, 1.47], [0.5, 1.48], [1.0], [1.8, 1.35], [2.0], [2.1, 1.46]], "band's_warnings": ["neb_end_point"], "other_bands'_tops_eV": ["1.84", "1.87", "2.17", "2.11 (unfinished)", "2.13 (unfinished)", "2.49 (unfinished)"], "moved_with_spin": false, "rise_in_the_cell's_pressure_from_start_to_top_GPa": 0.17}}], "run_times": ["a search for paths on the learned potential PET-MAD-S 1.6 (109 atoms): 2,908 s on 16 vCPUs (Intel Xeon).", "r²SCAN relaxations and elastic bands in our DFT code, for a guest in a void, 16 runs (109 atoms): 36 to 145 s each on one H100.", "searches for saddles and their ends with a learned potential, and not DFT, 7 runs (109 atoms): 55 to 158 s each on one shared H100.", "searches for lower electronic states, and single points in r²SCAN, PBEsol and RPBE, in our DFT code, 8 runs (108 to 109 atoms): 31 to 93 s each on one H100.", "a search for paths on the learned potential PET-MAD-S 1.6, 2 runs (109 atoms): 1,685 to 2,228 s each on 4 vCPUs (AMD EPYC, Intel Xeon).", "r²SCAN relaxation of an element's crystal in our DFT code (2 atoms): 7 s on 8 vCPUs (AMD EPYC).", "PBEsol relaxation of an element's crystal in our DFT code (2 atoms): 6 s on 8 vCPUs (AMD EPYC).", "RPBE relaxation of an element's crystal in our DFT code (2 atoms): 7 s on 8 vCPUs (AMD EPYC).", "searches for lower electronic states, and single points in r²SCAN, PBEsol and RPBE, in our DFT code, 2 runs (108 atoms): 33 to 41 s each on one H200."]}